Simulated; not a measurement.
{"formula": "FeSbSe", "space_group": "P2_1/c", "property": "band gap", "method": {"name": "HSE06, without phonons or spin–orbit coupling, but for the values that name the coupling", "program": "dft", "known_error": "In our tests on eight compounds of Cr, Fe, Co or Ni without moments, HSE06's gap was always wider than the measured one, by 0.5 to 2.3 eV, about as much as it lay above plain r²SCAN's."}, "notes": ["If this gap lies between the filled and the empty d levels of Fe, HSE06 may overstate it, since in pyrite it sets such levels over 1 eV farther apart than GW does (Zhang and Jiang, 2021, Front. Chem. 9, 747972).", "HSE06's band edges were sought on its k-mesh, at points where the ground state's bands lie at or near their edges, and where its own levels pointed to a narrower gap. So a place that symmetry doesn't fix is usually taken from those bands, and is only rough.", "The change that spin–orbit coupling makes to the gap is from HSE06 made self-consistent with it.", "Coordinates of k are in the reciprocal axes of the conventional cell."], "structure": {"cell": {"a": 6.205, "b": 6.099, "c": 6.211, "beta": 113.35}, "sites": [["Fe", "4e", 0.2096, 0.0089, 0.202], ["Sb", "4e", 0.3569, 0.638, 0.1248], ["Se", "4e", 0.1461, 0.1376, 0.8278]], "relaxed_in": "r²SCAN", "starting_structure": "a calculated one from the Materials Project"}, "values": {"band_gap_eV": 1.17, "gap_type": "indirect", "valence_top_at": "near k = (0.52, 0, −0.27)", "conduction_bottom_at": "zone-boundary point k = (0.5, 0, 0)", "least_direct_gap_eV": 1.43, "least_direct_gap_at": "near k = (0, 0, 0.25)", "band_gap_with_spin_orbit_eV": 1.15, "least_direct_gap_with_spin_orbit_eV": 1.43}, "ground_state": {"method": "r²SCAN", "program": "dft", "energy_above_hull_meV_per_atom": 137, "band_gap_eV": 0.71, "band_gap_with_spin_orbit_eV": 0.7, "magnetic_order": "none"}, "notes_on_the_results": {"notes": ["At their nearest, the two edges' k-points lie 0.29 Å⁻¹ apart."]}, "run_times": {"this_property": ["HSE06 single point with band energies, 2 runs (12 atoms): 20 s (20 k-points, bands at 4 k-points) and 45 s (72 k-points, bands at 8 k-points) on 16 vCPUs (AMD EPYC).", "HSE06 single point (12 atoms, 72 k-points): 97 s on 16 vCPUs (AMD EPYC).", "HSE06+SOC single point with band energies (12 atoms, 20 k-points, bands at 4 k-points): 93 s on 32 vCPUs (AMD EPYC).", "Together these used 93 vCPU-minutes."]}}